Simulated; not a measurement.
{"formula": "Fr2LiPmI6", "space_group": "Fm-3m", "property": "band gap", "method": {"name": "HSE06, without phonons or spin–orbit coupling, but for the values that name the coupling", "program": "our DFT code", "known_error": "In our tests on six semiconductors with 4f electrons in the core, HSE06's gap was narrower than the measured one, mostly an edge of absorption, by 0.35 eV on average and by up to 0.6."}, "notes": ["Real 4f levels can lie within the gap, and absorb light below it.", "The remaining notes are on the crystal's structure and ground state.", "Nearly all the compounds of Fr from which the hull is built are copies of like elements' compounds, so a missing competing phase is likelier than usual.", "Pm is calculated as trivalent, with its 4f electrons held in the core, so their moment and levels are left out. Its PAW file is pslibrary's, regenerated with an added f projector that was set by agreement with VASP.", "The ground state's values with spin–orbit coupling are our DFT code's without it, plus the changes that VASP finds in r²SCAN, since our DFT code can't add it with our PAW files that hold 4f electrons in the core."], "caution": "The crystal's structure or ground state is in some doubt; see the notes after the results.", "values": {"band_gap_eV": 3.91, "gap_type": "direct", "valence_top_at": "Γ", "conduction_bottom_at": "Γ", "least_direct_gap_eV": 3.91, "band_gap_with_spin_orbit_eV": 3.67, "least_direct_gap_with_spin_orbit_eV": 3.67}, "structure": {"cell": {"a": 12.009}, "sites": [["Fr", "8c", 0.25, 0.25, 0.25], ["Li", "4a", 0, 0, 0], ["Pm", "4b", 0.5, 0.5, 0.5], ["I", "24e", 0.2448, 0, 0]], "relaxed_in": "r²SCAN+rVV10", "starting_structure": "a guess, made by putting other elements into another crystal's structure, with its cell estimated from like compounds, by learned potentials and a fit to DFT's volumes"}, "ground_state": {"method": "r²SCAN+rVV10", "program": "our DFT code", "energy_above_hull_meV_per_atom": 0, "band_gap_eV": 3.34, "band_gap_with_spin_orbit_eV": 3.1, "magnetic_order_without_4f_moments": "none"}, "notes_on_the_results": {"notes": ["The gap with spin–orbit coupling is HSE06's, less the 0.24 eV that the coupling takes from the gap in VASP's r²SCAN on this structure. That is only an estimate, and may be too wide, since VASP's band edges weren't searched for. The least direct gap with it is estimated in the same way. The coupling can't be added in our DFT code, since our PAW files with 4f electrons in the core are only scalar-relativistic.", "The remaining notes are on the crystal's structure and ground state.", "The ground state's band edges weren't searched for again with spin–orbit coupling, so its gap with that may be too wide."]}, "run_times": {"this_property": ["Our DFT code, HSE06 single point with band energies (10 atoms, 16 k-points, bands at 2 k-points): 73 s on 32 vCPUs (Intel Xeon)."]}}